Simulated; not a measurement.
{"formula": "Y3RhCu3", "space_group": "C2/m", "property": "Bader charges", "method": {"name": "r²SCAN, with Bader's analysis of the density", "program": "our DFT code", "known_error": "In our tests on over 100 crystals, our DFT code's and VASP's mean charges of an element differed by 0.01 e in the median, and by about 0.3 e at most, in perchlorates, where our DFT code's match a calculation with all the electrons."}, "notes": ["Sites are numbered by element in the order of the structure's list, and are given only where an element's atoms differ by 0.05 e or more.", "A Bader charge is not an oxidation state: in a salt it's usually smaller, and in an alloy it also counts how the atoms share the space.", "Our own script averages the atoms' charges, and gives any maximum of the density on a bond between two like atoms of a non-metal or metalloid to those atoms.", "Electrons between the atoms, as in an electride, count as an atom's unless the density has a maximum there."], "structure": {"cell": {"a": 9.994, "b": 3.93, "c": 15.004, "beta": 106.37}, "sites": [["Y", "4i", 0.0356, 0, 0.39], ["Y", "4i", 0.1068, 0, 0.9232], ["Y", "4i", 0.2458, 0, 0.2381], ["Rh", "4i", 0.2653, 0, 0.6242], ["Cu", "4i", 0.3644, 0, 0.4652], ["Cu", "4i", 0.3992, 0, 0.9241], ["Cu", "4i", 0.4697, 0, 0.7735]], "relaxed_in": "r²SCAN", "starting_structure": "a calculated one from the Alexandria database"}, "values": {"mean_charges_e": {"Y": 1.57, "Rh": -1.47, "Cu": -1.08}, "charges_of_unlike_sites_e": {"Y1": 1.64, "Y2": 1.51, "Y3": 1.55, "Cu1": -0.55, "Cu2": -1.41, "Cu3": -1.28}, "mean_basin_volumes_Å3": {"Y": 16.9, "Rh": 24.0, "Cu": 22.2}}, "ground_state": {"method": "r²SCAN", "program": "our DFT code", "energy_above_hull_meV_per_atom": 62, "magnetic_order": "none"}, "run_times": {"this_property": ["Our DFT code, r²SCAN single point with Bader charges (14 atoms, 400 k-points): 53 s on 16 vCPUs (Intel Xeon)."]}}